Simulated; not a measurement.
{"formula": "BP", "space_group": "F-43m", "property": "a dopant's or impurity's charge states, levels and formation energy", "of": {"defect": "Fe on B's site"}, "series": ["Guests on B's site in BP (F-43m)", "Fe on B's site in different crystals"], "results": {"r²SCAN": {"method": {"name": "r²SCAN supercell at one k-point, searched from several starting structures in PBEsol, corrected for its size, and set against HSE06's band edges, with the energies of the states that are stable or nearly so from a larger supercell of 128 atoms at four k-points", "program": "VASP 6.6.1 for the supercells and the alignment of the band edges, and our DFT code for the host's permittivities, gap in HSE06 and competing phases, with our own scripts for the search, the relaxations and the size correction", "known_error": "As it's run here, against 45 measured levels of 3d metals on a site (19 in Si or Ge), this method was 0.21 eV off on average, or 17% of the gap (101% at worst), and mostly too high, where guessing mid-gap is 24% off. Any that it didn't find in the gap (8) count as at its edge. That missed our pass mark, since it often mistook the change from one guest to another. As it's run here, 30 levels of 3d metals were 0.19 eV from measured ones on average, or 22% of their mean depth, and mostly too high. Any that it didn't find in the gap (1) count as at its edge. The tests of the method as it's run here weren't blind: the calculation, and our rules for which values count, were refined after results on those cases had been seen, though nothing was fitted to them. With earlier builds and no larger supercell, a blind test passed our mark on 28 levels of Ti to Cu, nearly all in tetrahedral semiconductors, whose depths were 0.18 eV from measured ones on average (21% of the mean depth), though both in gaps of over 3.5 eV were 0.8 eV too high. Formation energies were checked only for 8 interstitial 3d metals in Si, and were 0.43 eV (16%) from measured ones on average, and mostly too low.", "formation_energies": "They are VASP's, all shifted by under 0.01 eV, which is our DFT code's difference from it on single points at a charge of 0, each with its own elements. That is because VASP's PAW files here are lighter."}, "values": {"host_band_gap_in_HSE06_eV": 1.96, "stable_charges": [1, 0, -1], "transition_levels": [{"charges": "+1/0", "above_valence_band_eV": 0.85, "below_conduction_band_eV": 1.12}, {"charges": "0/-1", "above_valence_band_eV": 1.54, "below_conduction_band_eV": 0.42}], "formation_energy_with_fermi_level_at_valence_band_top_eV": {"+1": 2.2, "0": 3.05, "-1": 4.59, "-2": 7.42}, "formation_energy_with_fermi_level_in_mid_gap_eV": 3.05, "growth_for_these_energies": {"favours_the_defect": "most", "chemical_potentials_from_elements_at_0_K_eV": {"Fe": -0.23, "B": -0.3}, "in_equilibrium_with": ["solid FeP from the Materials Project"]}, "unpaired_electrons": {"+1": 0, "0": 1, "-1": 2}, "capture_of_a_carrier": {"doubt": "In r²SCAN a larger supercell with four k-points makes the relaxation energy 67% lower. If the defect's level is nearly degenerate, those four can hide a real Jahn–Teller distortion, and that cell's value may itself be too low. Neither cell's value is known to be right. This capture's own is the first cell's, so it and the distance, Huang–Rhys factor, barrier and emission that go with it can't be trusted. The zero-phonon line doesn't depend on it.", "charge_before": 1, "captures": "electron", "zero_phonon_line_eV": 1.12, "relaxation_energy_eV": 0.24, "mean_phonon_energy_meV": 50, "huang_rhys_factor": null, "classical_barrier_to_nonradiative_capture_eV": null, "emission_peak_if_radiative_eV": null, "emission_width_at_300_K_eV": null}}, "bader_charges": {"method": "Bader's partition of r²SCAN's density in our DFT code, on VASP's structures and spins, in units of e. They are usually much smaller than formal charges.", "by_the_cell's_charge": {"+1": {"guest": 0.32, "atom_that_it_replaces": 0.67, "nearest_neighbours": [{"element": "P", "count": 4, "mean_charge": -0.58, "in_the_perfect_crystal": -0.67}]}, "0": {"guest": 0.3, "atom_that_it_replaces": 0.67, "nearest_neighbours": [{"element": "P", "count": 4, "mean_charge": -0.58, "in_the_perfect_crystal": -0.67}]}, "−1": {"guest": 0.28, "atom_that_it_replaces": 0.67, "nearest_neighbours": [{"element": "P", "count": 4, "mean_charge": -0.56, "in_the_perfect_crystal": -0.67}]}}}, "second_code": {"method": "Our DFT code repeated the stable states in r²SCAN as single points on VASP's structures and spins, with its own PAW files and its own energies of the elements. It then searched each for a lower electronic state, with the spin free and the atoms held. The structures, the band edges, any change in a larger supercell and any hydrogen-like estimate are taken from the first calculation, so those aren't checked.", "levels_above_valence_band": {"(+1/0)": {"VASP_eV": 0.85, "dft_eV": 0.82, "difference_as_percent_of_the_gap": -1.2}, "(0/−1)": {"VASP_eV": 1.54, "dft_eV": 1.51, "difference_as_percent_of_the_gap": -1.5}}, "formation_energy_from_the_elements_in_mid_gap": {"VASP_eV": 3.11, "dft_eV": 3.12, "difference_as_percent": 0.0}, "search_by_charge": {"+1": "It found no state more than 0.05 eV lower.", "0": "It found no state more than 0.05 eV lower.", "−1": "It found no state more than 0.05 eV lower."}}, "g0w0": {"method": "Our DFT code ran G₀W₀ from r²SCAN, without spin–orbit coupling, on the host's own cell, with a k-mesh of 5×5×5, and on the defect's closed shells, with the supercell's 54 sites and one k-point. A closed shell's quasiparticle gives the level with the atoms held, and our own code corrects that for the cell's size, taking its charge as a point. VASP's energy of the relaxation that follows is added where an electron leaves, and subtracted where one arrives. A level that takes several electrons at once is the mean of its steps. These levels weren't converged in the cell's size or checked against measurements, and a d or f level can depend strongly on the functional from which G₀W₀ starts.", "host's_gap_eV": 2.16, "levels": {"(+1/0)": {"r²SCAN's_level_as_percent_of_HSE06's_gap": 43, "G₀W₀'s_level_above_its_valence_band_eV": 0.91, "as_percent_of_its_gap": 42, "steps": [{"from_charge": 1, "to_charge": 0, "G₀W₀'s_level_with_the_atoms_held_eV": 0.93, "r²SCAN's_relaxation_energy_eV": 0.24, "change_in_a_larger_supercell_eV": 0.22}]}}}}, "HSE06": {"method": {"name": "HSE06 supercell at one k-point, with the atoms relaxed from where r²SCAN left them after a search in PBEsol, and also from where the other hybrid did, and corrected for its size, with r²SCAN's changes of energy in a larger supercell of 128 atoms at four k-points", "program": "Our DFT code, after the semilocal runs in VASP 6.6.1, with our own scripts for the search, the relaxations and the size correction", "known_error": "As it's run here, against 45 measured levels of 3d metals on a site (19 in Si or Ge), this method was 0.18 eV off on average, or 16% of the gap (101% at worst), where guessing mid-gap is 24% off. Any that it didn't find in the gap (7) count as at its edge. That missed our pass mark, since it often mistook the change from one guest to another. As it's run here, 30 levels of 3d metals were 0.18 eV from measured ones on average, or 21% of their mean depth. Any that it didn't find in the gap (5) count as at its edge. The tests of the method as it's run here weren't blind: the calculation, and our rules for which values count, were refined after results on those cases had been seen, though nothing was fitted to them."}, "values": {"host_band_gap_eV": 1.96, "stable_charges": [1, 0, -1], "transition_levels": [{"charges": "+1/0", "above_valence_band_eV": 0.57, "below_conduction_band_eV": 1.39}, {"charges": "0/-1", "above_valence_band_eV": 1.25, "below_conduction_band_eV": 0.71}], "capture_of_a_carrier": {"charge_before": -1, "captures": "hole", "zero_phonon_line_eV": 1.25, "relaxation_energy_eV": 0.16, "mean_phonon_energy_meV": 61, "huang_rhys_factor": 2.5, "classical_barrier_to_nonradiative_capture_eV": 1.92, "emission_peak_if_radiative_eV": 1.1, "emission_width_at_300_K_eV": 0.25}}}, "DD-RSH-CAM": {"method": {"name": "DD-RSH-CAM supercell at one k-point, with the atoms relaxed from where r²SCAN left them after a search in PBEsol, and also from where the other hybrid did, and corrected for its size, with r²SCAN's changes of energy in a larger supercell of 128 atoms at four k-points", "program": "Our DFT code, after the semilocal runs in VASP 6.6.1, with our own scripts for the search, the relaxations and the size correction", "known_error": "As it's run here, against 42 measured levels of 3d metals on a site (19 in Si or Ge), this method was 0.23 eV off on average, or 19% of the gap (89% at worst), where guessing mid-gap is 24% off. Any that it didn't find in the gap (7) count as at its edge. That missed our pass mark, since it often mistook the change from one guest to another. It gave no value for 3 more. As it's run here, 27 levels of 3d metals were 0.44 eV from measured ones on average, or 51% of their mean depth. We count that as a miss. Any that it didn't find in the gap (7) count as at its edge. It gave no value for 3 more, which may be the harder ones. The tests of the method as it's run here weren't blind: the calculation, and our rules for which values count, were refined after results on those cases had been seen, though nothing was fitted to them."}, "values": {"host_band_gap_eV": 1.95, "stable_charges": [1, 0, -1], "transition_levels": [{"charges": "+1/0", "above_valence_band_eV": 0.49, "below_conduction_band_eV": 1.46}, {"charges": "0/-1", "above_valence_band_eV": 0.85, "below_conduction_band_eV": 1.1}]}}}, "formation_energy_from_the_elements_in_mid_gap": {"about": "The guest comes from its element at 0 K, and any atom that it replaces returns to its own, so no compound limits their chemical potentials. The Fermi level is in the middle of HSE06's gap, and each method has its own lowest charge there. The elements have r²SCAN's structures and magnetic orders in each method, but for weak moments and moves worth under 0.05 eV, and any change that r²SCAN found in a larger supercell is added in each, unless the notes on HSE06 say otherwise. Unless it's noted otherwise, the r²SCAN and rev-vdW-DF2 values are VASP's, shifted by our DFT code's difference from it on single points in r²SCAN. The HSE06 value comes from the same code and supercells as its levels, with no dispersion forces. The rev-vdW-DF2 value comes from single points in VASP on r²SCAN's structures and spins, at each charge within 0.5 eV of the lowest in r²SCAN. HSE06's and rev-vdW-DF2's formation energies haven't been checked against measurements. HSE06's value rests on elemental Fe, and a hybrid is poorly suited to a magnetic metal.", "r²SCAN": {"program": "VASP, shifted towards our DFT code", "charge": 0, "energy_eV": 3.12}, "HSE06": {"program": "our DFT code", "charge": 0, "energy_eV": 3.54, "by_charge_with_fermi_level_at_valence_band_top_eV": {"+1": 2.97, "0": 3.54, "−1": 4.79}}, "rev-vdW-DF2": {"program": "VASP, shifted towards our DFT code", "charge": 0, "energy_eV": 2.81}, "agreement": {"on_the_sign": "they agree", "spread_eV": 0.73, "spread_as_percent_of_the_mean_size": 23}}, "explaining_quantities": {"about": "These are for the first supercell, and the charges that came out stable, except those whose energy is only an estimate. Each functional relaxes from the last one's structure, and stops once it's predicted to gain under 8 meV more (16 in r²SCAN, after its first step), so distances may be a few hundredths of an Å off its own minimum, or still the last one's. One k-point can split bonds that should be equal, by as much as 6% for a soft centre in a narrow gap, and so a splitting of that size doesn't show a real distortion. A guest's move off its site may be false too. Orbitals are Kohn–Sham ones at the supercell's one k-point, which misses the band edges, and count from that functional's own valence-band top with no correction for the cell's charge, so they aren't transition levels. The nearest atoms needn't all be bonded.", "host_band_edges_on_r²SCAN's_structure_with_the_mean_potentials_aligned": {"r²SCAN": {"valence_band_top_eV": 0.0, "conduction_band_bottom_eV": 1.44}, "HSE06": {"valence_band_top_eV": -0.38, "conduction_band_bottom_eV": 1.58}}, "host_static_permittivity_in_r²SCAN_principal_values": [8.8, 8.8, 8.8], "r²SCAN": {"moments_and_shares": "within VASP's atomic spheres", "nearest_atoms_of_the_replaced_atom_Å": {"P": [1.96, 1.96, 1.97, 1.97]}, "by_charge": {"+1": {"no_atom_moved_in_this_functional": true, "nearest_atoms_Å": {"P": [2.09, 2.09, 2.11, 2.11]}, "guest_off_its_site_Å": 0.07, "largest_move_of_a_host_atom_Å": 0.17, "the_cell's_moment_μB": 0, "highest_filled_orbital": {"eV": -0.56, "percent_on_the_guest": 11}, "lowest_empty_orbital": {"eV": 0.75, "percent_on_the_guest": 63}}, "0": {"no_atom_moved_in_this_functional": true, "nearest_atoms_Å": {"P": [2.08, 2.08, 2.09, 2.09]}, "guest_off_its_site_Å": 0.1, "largest_move_of_a_host_atom_Å": 0.18, "the_cell's_moment_μB": 1, "moment_on_the_guest_μB": 0.72, "highest_filled_orbital": {"eV": 0.2, "percent_on_the_guest": 52}, "lowest_empty_orbital": {"eV": 1.15, "percent_on_the_guest": 57}}, "-1": {"nearest_atoms_Å": {"P": [2.08, 2.08, 2.09, 2.09]}, "guest_off_its_site_Å": 0.07, "largest_move_of_a_host_atom_Å": 0.16, "the_cell's_moment_μB": 2, "moment_on_the_guest_μB": 1.41, "highest_filled_orbital": {"eV": 0.91, "percent_on_the_guest": 54}, "lowest_empty_orbital": {"eV": 1.75, "percent_on_the_guest": 52}}}}, "HSE06": {"moments_and_shares": "Hirshfeld's and Voronoi's, in our DFT code", "nearest_atoms_of_the_replaced_atom_Å": {"P": [1.96, 1.96, 1.97, 1.97]}, "by_charge": {"+1": {"nearest_atoms_Å": {"P": [2.1, 2.1, 2.13, 2.13]}, "guest_off_its_site_Å": 0.09, "largest_move_of_a_host_atom_Å": 0.19, "the_cell's_moment_μB": 0, "highest_filled_orbital": {"eV": -0.63, "percent_on_the_guest": 6}, "lowest_empty_orbital": {"eV": 1.47, "percent_on_the_guest": 39}}, "0": {"nearest_atoms_Å": {"P": [2.11, 2.11, 2.11, 2.11]}, "guest_off_its_site_Å": 0.09, "largest_move_of_a_host_atom_Å": 0.2, "the_cell's_moment_μB": 1, "moment_on_the_guest_μB": 1.05, "highest_filled_orbital": {"eV": -0.07, "percent_on_the_guest": 25}, "lowest_empty_orbital": {"eV": 1.68, "percent_on_the_guest": 36}}, "-1": {"nearest_atoms_Å": {"P": [2.09, 2.09, 2.12, 2.12]}, "guest_off_its_site_Å": 0.06, "largest_move_of_a_host_atom_Å": 0.19, "the_cell's_moment_μB": 2, "moment_on_the_guest_μB": 1.71, "highest_filled_orbital": {"eV": 0.63, "percent_on_the_guest": 27}, "lowest_empty_orbital": {"eV": 2.31, "percent_on_the_guest": 35}}}}, "DD-RSH-CAM": {"moments_and_shares": "Hirshfeld's and Voronoi's, in our DFT code", "nearest_atoms_of_the_replaced_atom_Å": {"P": [1.96, 1.96, 1.97, 1.97]}, "by_charge": {"+1": {"nearest_atoms_Å": {"P": [2.2, 2.2, 2.21, 2.21]}, "guest_off_its_site_Å": 0.06, "largest_move_of_a_host_atom_Å": 0.28, "the_cell's_moment_μB": 4, "moment_on_the_guest_μB": 3.75, "highest_filled_orbital": {"eV": -0.2, "percent_on_the_guest": 14}, "lowest_empty_orbital": {"eV": 0.95, "percent_on_the_guest": 11}}, "0": {"nearest_atoms_Å": {"P": [2.18, 2.18, 2.19, 2.19]}, "guest_off_its_site_Å": 0.01, "largest_move_of_a_host_atom_Å": 0.23, "the_cell's_moment_μB": 3, "moment_on_the_guest_μB": 3.21, "highest_filled_orbital": {"eV": 0.12, "percent_on_the_guest": 16}, "lowest_empty_orbital": {"eV": 1.34, "percent_on_the_guest": 14}}, "-1": {"nearest_atoms_Å": {"P": [2.17, 2.17, 2.19, 2.19]}, "guest_off_its_site_Å": 0.01, "largest_move_of_a_host_atom_Å": 0.22, "the_cell's_moment_μB": 4, "moment_on_the_guest_μB": 3.4, "highest_filled_orbital": {"eV": 0.63, "percent_on_the_guest": 14}, "lowest_empty_orbital": {"eV": 2.55, "percent_on_the_guest": 6}}}}}, "structure": {"host": {"relaxed_in": "r²SCAN", "relaxed_by": "our DFT code", "cell": {"a": 4.536}, "sites": [["B", "4a", 0, 0, 0], ["P", "4c", 0.25, 0.25, 0.25]], "starting_structure": "a measured one from the Crystallography Open Database"}, "defect_in_r²SCAN": {"supercell_vectors_Å": [[-6.804, 0.0, 6.804], [0.0, 6.804, 6.804], [-6.804, 6.804, 0.0]], "the_16_nearest_atoms_from_the_guest_by_charge_Å": {"+1": [["P", 1.23, 1.23, 1.15], ["P", -1.23, -1.23, 1.15], ["P", 1.19, -1.19, -1.26], ["P", -1.19, 1.19, -1.26], ["B", -2.29, 0.02, 2.22], ["B", 2.29, -0.02, 2.22], ["B", 0.02, -2.29, 2.22], ["B", -0.02, 2.29, 2.22], ["B", -2.28, 2.28, -0.07], ["B", 2.28, -2.28, -0.07], ["B", -2.29, -2.29, -0.1], ["B", 2.29, 2.29, -0.1], ["B", -2.27, -0.02, -2.35], ["B", 2.27, 0.02, -2.35], ["B", -0.01, -2.27, -2.35], ["B", 0.01, 2.27, -2.35]], "0": [["P", 1.25, -1.26, -1.09], ["P", -1.25, 1.26, -1.09], ["P", 1.17, 1.18, 1.27], ["P", -1.17, -1.18, 1.27], ["B", -2.29, 0.0, -2.18], ["B", 2.29, 0.0, -2.18], ["B", 0.01, -2.29, -2.18], ["B", -0.01, 2.29, -2.18], ["B", -2.27, -2.28, 0.07], ["B", 2.27, 2.28, 0.07], ["B", -2.31, 2.31, 0.1], ["B", 2.31, -2.31, 0.1], ["B", -2.27, 0.01, 2.36], ["B", 2.27, -0.01, 2.37], ["B", 0.0, 2.28, 2.37], ["B", 0.0, -2.28, 2.37]], "-1": [["P", 1.15, 1.16, 1.29], ["P", -1.15, -1.16, 1.29], ["P", 1.23, -1.23, -1.15], ["P", -1.23, 1.24, -1.15], ["B", 2.29, -0.02, -2.22], ["B", -2.29, 0.02, -2.22], ["B", 2.26, 2.26, 0.07], ["B", -2.26, -2.26, 0.07], ["B", 0.02, -2.3, -2.22], ["B", -0.02, 2.3, -2.22], ["B", -2.29, 2.29, 0.05], ["B", 2.29, -2.29, 0.05], ["B", -2.27, 0.0, 2.36], ["B", 2.27, 0.0, 2.36], ["B", 0.0, 2.28, 2.36], ["B", 0.0, -2.28, 2.36]]}}}, "notes": {"on all the methods": ["Charges from +1 to −3 were calculated, in a supercell of 54 atoms whose images lie 9.6 Å apart. There, at one mean-value k-point, away from Γ, VASP relaxed 38 defect structures with PBEsol, and then, with r²SCAN, the best at each charge that the defect held. A relaxation stops, often at its first step in the second functional, once it is predicted to gain under 4 meV more in the first or 8 meV in the second (16 after its first step), and that gain is counted. One that runs out of steps may have up to 50 meV left. The size correction (after Kumagai and Oba) uses a static permittivity of 8.8. Of the structures in PBEsol, 12 began from random distortions, at charges of +1, 0 and −1. Where PBEsol left other forms near the best there, the lowest few were relaxed in r²SCAN too. That stage found no clearly lower state that is counted. At the end the best structure was also tried with the net moment that a hybrid had found in a first pass: 4 μB at +1, 3 μB at 0, 2 μB at −1 and 4 μB at −1. Each was relaxed in r²SCAN in the first supercell and, if it was sound there, in the larger one, which decides. That lowered r²SCAN's own state by 0.23 eV at −1. At +1 and 0 it gave no clearly lower state that is counted in r²SCAN. No such find was supplied at other charges, whose changes in the larger supercell stay as they were.", "Only the nearest neighbours are listed, so longer bonds may be left out.", "Every value leaves out spin–orbit coupling, which in r²SCAN hardly changes the host's gap.", "The host was relaxed with its symmetry kept. On a coarser k-mesh that both codes took, VASP's gap with the supercell's PAW files differs from our DFT code's in HSE06 by −0.009 eV (−0.5%), and in DD-RSH-CAM by +0.012 eV (+0.6%).", "DD-RSH-CAM's share of exact exchange comes from the electronic permittivity in r²SCAN, and wasn't made self-consistent. Fitted to the screening in the random-phase approximation on r²SCAN's bands, its inverse range is 1.42 Å⁻¹.", "The search can still miss a lower structure. In 91 settled defects of a random sample, twelve further random starting structures at each charge that they held lowered the least energy at some Fermi level by over 0.1 eV in 11, in r²SCAN's first supercell. The median of those falls was 0.4 eV (17% of the gap), and the largest 1.9 eV. Counting unstable charges too, 27 of 424 states fell by over 0.1 eV. This record's values include no such further random structures.", "To scale any error here, 0.1 eV is 5.1% of this crystal's gap in HSE06. The tests and other runs of ours that the methods' notes cite mostly used earlier builds of the programs."], "on r²SCAN": ["Aligned by the mean electrostatic potential, HSE06's valence-band top lies 0.38 eV below r²SCAN's, and its conduction-band bottom 0.14 eV above r²SCAN's, whose gap is 1.44 eV with the supercell's settings. Unless it is said below, a deep level stays put while those edges move, so its depth changes by that edge's shift.", "With r²SCAN, VASP also relaxed the states that are stable or nearly so in a larger supercell, of 128 atoms whose images lie 12.8 Å apart, and corrected them likewise. That changed their energies by −0.09 eV at +1, +0.13 eV at 0 and +0.07 eV at −1. In that cell they and the perfect crystal were last relaxed with four k-points in place of one, which by itself changed their energies by up to 0.29 eV. The results include those changes, while the structures and the relaxation that follows a capture are the first cell's. Any other charge takes the change of the nearest one that was repeated. Counting from the valence-band top, the first cell alone gave (+1/0) at 0.63 eV; (0/−1) at 1.60 eV. A still larger cell might move (+1/0) and the formation energy by up to as much again, either way.", "At a charge of −1, with two unpaired electrons and 82% of the atoms' spin on one Fe, it has 4 P at 2.08 Å, where B had 4 P at 1.96 Å. At a charge of 0, with one unpaired electron and 78% of the atoms' spin on one Fe, it has 4 P at 2.09 Å, where B had 4 P at 1.96 Å. At a charge of +1, it has 4 P at 2.10 Å, where B had 4 P at 1.96 Å.", "At a charge of +1 the defect can capture an electron from the conduction-band bottom, which frees 1.12 eV. The atoms then move, by 1.6 amu^½ Å in mass-weighted distance, and give 0.24 eV to phonons. By the forces that set off that motion, the phonons' mean energy is 50 meV. Any error in HSE06's gap passes into these energies. This isn't the light of a transition within Fe's own d or f shells, which wasn't calculated. In our tests of an earlier version of this method in GaN, emission peaks were 0.15 to 0.9 eV too low, or 4 to 26% of its gap. In r²SCAN a larger supercell with four k-points makes the relaxation energy 67% lower. If the defect's level is nearly degenerate, those four can hide a real Jahn–Teller distortion, and that cell's value may itself be too low. Neither cell's value is known to be right. This capture's own is the first cell's, so it and the distance, Huang–Rhys factor, barrier and emission that go with it can't be trusted. The zero-phonon line doesn't depend on it.", "Where Fe has a partly filled d or f shell, its levels are less sure, since r²SCAN misplaces such a shell.", "With the Fermi level at the valence-band top, the formation energy is 10.83 eV at a charge of −3. By these runs that charge is never stable, and in a larger cell the defect may not keep it.", "The chemical potentials rest on energies at 0 K in r²SCAN, by our DFT code, of the elements, the host and any competing phases, each relaxed within its symmetry and searched for lower magnetic states in small cells. Those phases were picked from lists of known and predicted crystals by earlier calculations and learned potentials' estimates, so one may have been missed. Unmeasured cells that seem to be only the host with a little of the guest weren't counted.", "The formation energy depends only on the difference between the two chemical potentials, and other pairs may give the same."], "on HSE06": ["Our DFT code then relaxed the perfect cell and nine of the defect's structures in HSE06, on the same lattice. The perfect cell's atoms hardly moved. The valence-band top is the perfect cell's highest level, moved by HSE06's step from its k-point to the true top, and the gap of 2.0 eV is HSE06's by our DFT code.", "At each structure's end our DFT code searched for a lower electronic state, with the net spin free. The atoms were held in that search, so it can miss a state that is lower only once they have moved. At a charge of −3 it found a state 0.11 eV lower, with a net moment of 0.0 μB, which isn't counted, since a carrier is in a band or a wide orbital there, which gains too much by exchange with itself in so small a cell.", "At a charge of +1 the defect was also relaxed from the structure and spin that it has in DD-RSH-CAM, which gave no clearly lower state that it holds tightly. At a charge of 0 the defect was also relaxed from the structure and spin that it has in DD-RSH-CAM, which gave no clearly lower state that it holds tightly. At a charge of −1 the defect was also relaxed from the structure and spin that it has in DD-RSH-CAM, which gave no clearly lower state that it holds tightly.", "With r²SCAN, VASP also relaxed the states that are stable or nearly so in a larger supercell, of 128 atoms whose images lie 12.8 Å apart, and corrected them likewise. That changed their energies by −0.09 eV at +1, +0.13 eV at 0 and +0.07 eV at −1. In that cell they and the perfect crystal were last relaxed with four k-points in place of one, which by itself changed their energies by up to 0.29 eV. HSE06 wasn't run in that cell, and its energies at those charges are given the same changes. A still larger cell might move a level by up to as much again, either way. Any other charge takes the change of the nearest one that was repeated.", "As the Fermi level rises through the gap, the defect's charge goes from +1 to 0, then −1. (+1/0) lies 0.57 eV above the valence-band top and 1.39 eV below the conduction-band bottom. (0/−1) lies 1.25 eV above the valence-band top and 0.71 eV below the conduction-band bottom.", "Counting from the valence-band top, the study from r²SCAN's energies, in the same gap, has (+1/0) at 0.85 eV; (0/−1) at 1.54 eV.", "At a charge of 0, with one unpaired electron and 80% of the atoms' spin on one Fe, it has 4 P at 2.11 Å, where B had 4 P at 1.96 Å. At a charge of +1, it has 4 P at 2.10 to 2.13 Å, where B had 4 P at 1.96 Å.", "The defect's own relaxation in HSE06 gained 0.01 eV at +1, 0.02 eV at 0, 0.04 eV at −1, 0.01 eV at −2 and 0.01 eV at −3.", "At a charge of −1 the defect can capture a hole from the valence-band top, which frees 1.25 eV. The atoms then move, by 1.0 amu^½ Å in mass-weighted distance, and give 0.16 eV to phonons, so the emission peaks at 1.10 eV. By the forces that set off that motion, the phonons' mean energy is 61 meV, and so the Huang–Rhys factor is 2.5. That makes the band 0.23 eV wide at half its height in the cold, and 0.25 eV at 300 K. The two states' parabolas cross 1.9 eV up, which is the classical barrier to capture without light. Any error in HSE06's gap passes into these energies. Stiff modes rule the phonons' mean energy, so the Huang–Rhys factor is a lower bound. This isn't the light of a transition within Fe's own d or f shells, which wasn't calculated. This hybrid's light, as it's calculated here, wasn't checked against measurement. This capture's relaxation rests on one k-point in the first supercell, and has no usable check on more. ", "Where Fe has a partly filled d or f shell, its levels are less sure, since its starting structures and spins come from semilocal functionals, and a hybrid too can misplace such a shell."], "on DD-RSH-CAM": ["Our DFT code then relaxed the perfect cell and nine of the defect's structures in DD-RSH-CAM, on the same lattice. The perfect cell's atoms hardly moved. The valence-band top is the perfect cell's highest level, moved by DD-RSH-CAM's step from its k-point to the true top, and the gap of 2.0 eV is DD-RSH-CAM's by our DFT code. DD-RSH-CAM's share of exact exchange falls from 100% at short range to 11% at long range, which is the inverse of the crystal's electronic permittivity, and is half way between at 0.3 Å.", "At each structure's end our DFT code searched for a lower electronic state, with the net spin free. The atoms were held in that search, so it can miss a state that is lower only once they have moved. At a charge of +1 the state that counts is that search's, with four unpaired electrons, and lies 1.34 eV below the state with no net spin from which the search began, which is part of its gain on relaxing. At a charge of 0 the state that counts is that search's, with three unpaired electrons, and lies 0.70 eV below the state with one unpaired electron from which the search began, which is part of its gain on relaxing. At a charge of −1 the state that counts is that search's, with four unpaired electrons, and lies 1.40 eV below the state with no net spin from which the search began, which is part of its gain on relaxing. At a charge of −2 the state that counts is that search's, with three unpaired electrons, and lies 0.97 eV below the state with one unpaired electron from which the search began, which is part of its gain on relaxing.", "At a charge of +1 the defect was also relaxed from the structure and spin that it has in HSE06, which gave no clearly lower state that it holds tightly. At a charge of 0 the defect was also relaxed from the structure and spin that it has in HSE06, which gave no clearly lower state that it holds tightly. At a charge of −1 the defect was also relaxed from the structure and spin that it has in HSE06, which gave no clearly lower state that it holds tightly.", "With r²SCAN, VASP also relaxed the states that are stable or nearly so in a larger supercell, of 128 atoms whose images lie 12.8 Å apart, and corrected them likewise. That changed their energies by −0.09 eV at +1, +0.13 eV at 0 and +0.07 eV at −1. In that cell they and the perfect crystal were last relaxed with four k-points in place of one, which by itself changed their energies by up to 0.29 eV. DD-RSH-CAM wasn't run in that cell, and its energies at those charges are given the same changes. A still larger cell might move a level by up to as much again, either way. Any other charge takes the change of the nearest one that was repeated. But the hybrid's state takes +0.04 eV at +1, +0.06 eV at 0 and −0.28 eV at −1 instead, which is r²SCAN's change for another of its structures or spins.", "As the Fermi level rises through the gap, the defect's charge goes from +1 to 0, then −1. (+1/0) lies 0.49 eV above the valence-band top and 1.46 eV below the conduction-band bottom. (0/−1) lies 0.85 eV above the valence-band top and 1.10 eV below the conduction-band bottom.", "Counting from the valence-band top, the study from r²SCAN's energies, in HSE06's gap of 2.0 eV, has (+1/0) at 0.85 eV; (0/−1) at 1.54 eV. That puts (+1/0) 1.12 eV and (0/−1) 0.42 eV below HSE06's conduction-band bottom.", "At a charge of −1, with four unpaired electrons and 85% of the atoms' spin on one Fe, it has 4 P at 2.18 Å, where B had 4 P at 1.96 Å. At a charge of 0, with three unpaired electrons and 86% of the atoms' spin on one Fe, it has 4 P at 2.19 Å, where B had 4 P at 1.96 Å. At a charge of +1, with four unpaired electrons and 88% of the atoms' spin on one Fe, it has 4 P at 2.21 Å, where B had 4 P at 1.96 Å.", "In DD-RSH-CAM some of the charge is in a band at a charge of −3, so that state is left out.", "The defect's own relaxation in DD-RSH-CAM gained 1.37 eV at +1, 0.86 eV at 0, 1.47 eV at −1 and 1.09 eV at −2.", "At a charge of 0 the defect can capture an electron from the conduction-band bottom, which frees 1.10 eV. The atoms then move, by 0.5 amu^½ Å in mass-weighted distance, and give 0.11 eV to phonons, so the emission peaks at 0.99 eV. By the forces that set off that motion, the phonons' mean energy is 82 meV, and so the Huang–Rhys factor is 1.4. That makes the band 0.23 eV wide at half its height in the cold, and 0.24 eV at 300 K. The two states' parabolas cross 2.1 eV up, which is the classical barrier to capture without light. Any error in DD-RSH-CAM's gap passes into these energies. Stiff modes rule the phonons' mean energy, so the Huang–Rhys factor is a lower bound. This isn't the light of a transition within Fe's own d or f shells, which wasn't calculated. This hybrid's light, as it's calculated here, wasn't checked against measurement. This capture's relaxation rests on one k-point in the first supercell, and has no usable check on more. ", "Where Fe has a partly filled d or f shell, its levels are less sure, since its starting structures and spins come from semilocal functionals, and a hybrid too can misplace such a shell."]}, "run_times": ["HSE06 single point, with a search for lower states, in our DFT code, 2 runs (54 atoms): 63 to 106 s each on 8 vCPUs (AMD EPYC).", "HSE06 relaxation, with a search for lower states, in our DFT code, 10 runs (54 atoms): 27 to 749 s each on 8 vCPUs (AMD EPYC, Intel Xeon).", "HSE06 band edges of the host in our DFT code (2 atoms): 10 s on 16 vCPUs (Intel Xeon).", "DD-RSH-CAM single point, with a search for lower states, in our DFT code, 2 runs (54 atoms): 59 to 784 s each on 8 vCPUs (AMD EPYC, Intel Xeon).", "DD-RSH-CAM relaxation, with a search for lower states, in our DFT code, 10 runs (54 atoms): 34 to 1,782 s each on 8 vCPUs (AMD EPYC, Intel Xeon).", "DD-RSH-CAM band edges of the host in our DFT code (2 atoms): 12 s on 16 vCPUs (Intel Xeon).", "HSE06 single point of a reference in our DFT code, 2 runs (1 to 12 atoms): 14 to 43 s each on 8 vCPUs (AMD EPYC).", "r²SCAN single point, with a search for lower states, in our DFT code, 4 runs (54 atoms): 19 to 183 s each on 8 vCPUs (AMD EPYC, Intel Xeon).", "r²SCAN single point of a reference in our DFT code, 2 runs (1 to 12 atoms): 3 to 4 s each on 8 vCPUs (AMD EPYC).", "G₀W₀ of the host in our DFT code (2 atoms): 6 s on 16 vCPUs (AMD EPYC).", "G₀W₀ of a doped supercell in our DFT code (54 atoms): 100 s on 16 vCPUs (Intel Xeon)."]}